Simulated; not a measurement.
{"formula": "TlAuI3", "space_group": "C2/m", "property": "Mössbauer parameters", "of": {"nucleus": "197Au"}, "method": {"name": "r²SCAN+rVV10", "program": "dft", "known_error": "Those of linear gold(I) were 11 to 38% too small, and those of square-planar gold(III) up to 1.9 mm/s off, most of all where the measured one is near zero."}, "notes": ["Spin–orbit coupling is left out, which can move the gradients at and beside Tl, Au and I. In our tests it moved some heavy elements' by next to nothing, and Bi's in Bi₂Se₃ by over half."], "caution": "The crystal's structure or ground state is in some doubt; see the notes after the results.", "values": {"sites": {"Au1": {"isomer_shift_mm_per_s": null, "quadrupole_splitting_mm_per_s": -3.61, "Vzz_1e21_V_per_m2": -33.9, "asymmetry": 0.13, "Vzz_axis": "towards a neighbouring I"}, "Au2": {"isomer_shift_mm_per_s": null, "quadrupole_splitting_mm_per_s": 0.99, "Vzz_1e21_V_per_m2": 9.3, "asymmetry": 0.07, "Vzz_axis": "at 88° to its shortest bond (to I)"}}}, "structure": {"cell": {"a": 12.472, "b": 7.799, "c": 8.568, "beta": 115.45}, "sites": [["Tl", "4i", 0.2013, 0, 0.7054], ["Au", "2a", 0, 0, 0], ["Au", "2d", 0, 0.5, 0.5], ["I", "4i", 0.2306, 0, 0.1245], ["I", "8j", 0.0525, 0.2603, 0.3207]], "relaxed_in": "r²SCAN+rVV10", "starting_structure": "a calculated one from the Alexandria database"}, "ground_state": {"method": "r²SCAN+rVV10", "program": "dft", "energy_above_hull_meV_per_atom": 13, "magnetic_order": "none"}, "notes_on_the_results": {"notes": ["The parameters are for atoms at rest. Velocities are for the γ ray of 77.3 keV. The splitting has the sign of eQVzz, for the ground level's tabulated quadrupole moment Q of +547 mb (Stone, IAEA, INDC(NDS)-0833, 2021). A site's number counts its element's sites in the structure's order.", "At Au1 the isomer shift comes out as +0.52 mm/s.", "At Au2 the isomer shift comes out as +0.64 mm/s.", "By Löwdin's projections in the DFT code, Au1's d orbitals hold 9.73 electrons, and dxy + dx²−y² − (dxz + dyz)/2 − dz² is +0.16, with z along the axis of Vzz; Au2's d orbitals hold 9.56 electrons, and dxy + dx²−y² − (dxz + dyz)/2 − dz² is −0.34, with z along the axis of Vzz. These counts move charge from anions to cations, so they compare only between sites with like neighbours, and to about 0.03 electron. A positive imbalance makes Vzz more positive, but uneven p orbitals, which aren't counted, often outweigh it.", "The isomer shift is against a source in Pt, from the density at the nucleus by a straight line that is fitted to the measured shifts of 12 sites. It misses those by nearly a fifth of their range, so the shift isn't given as a value.", "The remaining notes are on the crystal's structure and ground state.", "The crystal lies 13 meV per atom above another structure of this formula, one built by analogy with a form of KAuI₃, in space group P2_1/c.", "In our tests on compounds of Rh, Ir, Pd, Pt or Au with oxygen or a halogen, so narrow a gap in r²SCAN+rVV10 was typically 45 to 65% narrower than HSE06's, which may itself be too wide."]}, "run_times": {"this_property": ["r²SCAN+rVV10 single point with electric field gradients (10 atoms, 100 k-points): 31 s on 4 vCPUs (Intel Xeon).", "r²SCAN+rVV10 single point (10 atoms, 100 k-points): 17 s on 16 vCPUs (Intel Xeon).", "Together these used 6.6 vCPU-minutes."]}}